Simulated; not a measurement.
{"formula": "Li3TaS4", "space_group": "P-43m", "property": "band gap under pressure", "method": {"name": "r²SCAN+rVV10, from cells of slightly less and more volume with the shape and atoms relaxed, at 0 K", "program": "dft", "known_error": "In our tests of r²SCAN on nine mostly stiff crystals without moments, the gap's dE/d ln V was on average 1.0 eV from the measured one and its dE/dP 7 meV per GPa, though a soft crystal's error per GPa can be many times that."}, "notes": ["The slopes leave out spin–orbit coupling, which can change them.", "The remaining notes are on the crystal's structure and ground state.", "The gap in r²SCAN+rVV10 is typically 20 to 30% too narrow, by our tests."], "caution": "Some of these results are doubtful; see the notes after them.", "structure": {"cell": {"a": 6}, "sites": [["Li", "3c", 0, 0.5, 0.5], ["Ta", "1b", 0.5, 0.5, 0.5], ["S", "4e", 0.2817, 0.2817, 0.2817]], "relaxed_in": "r²SCAN+rVV10", "starting_structure": "a calculated one, made by putting other elements into a structure from the Materials Project or the Crystallography Open Database and relaxing it with the learned potential PET-OMat"}, "values": {"gap_slope_with_pressure_meV_per_GPa": -76.9, "gap_slope_with_log_volume_eV": 0.94, "least_direct_gap_slope_with_log_volume_eV": 0.43, "hydrostatic_bulk_modulus_GPa": 12.3}, "ground_state": {"method": "r²SCAN+rVV10", "program": "dft", "energy_above_hull_meV_per_atom": 101, "band_gap_eV": 3.5, "band_gap_with_spin_orbit_eV": 3.49, "magnetic_order": "none"}, "notes_on_the_results": {"notes": ["With 2% less and more volume (steps of 0.02 in ln V), and the shape and atoms relaxed, the pressure changes by +0.26 and −0.24 GPa, which is a bulk modulus of 12.3 GPa.", "The r²SCAN+rVV10 gap changes by −20 meV when squeezed and by +17 meV when stretched, so dE/d ln V is 0.94 eV and dE/dP is −76.9 meV per GPa.", "The least direct gap changes by −9 meV when squeezed and by +8 meV when stretched, so its dE/d ln V is 0.43 eV and its dE/dP is −35.1 meV per GPa.", "A slope of under 1 eV in the volume is within the method's error, so even its sign is unsure.", "The remaining notes are on the crystal's structure and ground state.", "The crystal lies 101 meV per atom above another structure of this formula, one built by analogy with a form of Li₃NbS₄, in space group I-43m."]}, "run_times": {"this_property": ["r²SCAN+rVV10 relaxation in a fixed cell, 3 runs (8 atoms, 256 k-points): from 6 s to 8 s (both of those: 3 steps) on 16 vCPUs (Intel Xeon), summing to 21 s.", "r²SCAN+rVV10 single point with band energies, 3 runs (8 atoms, 54 k-points, bands at 26 k-points): 9 to 11 s each on 4 vCPUs (Intel Xeon), summing to 30 s.", "Together these used 7.6 vCPU-minutes."]}}